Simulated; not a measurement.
{"formula": "Hf2CuBi", "space_group": "P2_1/m", "property": "plasma frequency and Fermi velocity", "method": {"name": "r²SCAN", "program": "The DFT code and BoltzTraP2 26.3.1", "known_error": "In our tests on 28 metals, its plasma frequencies missed the measured ones by 13% in the median and were mostly too high, most of all in the magnets Fe and FeSn, at 1.7 and 2.6 times the measured."}, "notes": ["BoltzTraP2 interpolated the bands from 355 irreducible k-points. The sums over the Fermi surface are at 300 K, without spin–orbit coupling. The plasma frequency is Drude's, unscreened. All electrons are taken to have one mean free path λ, which isn't calculated. Correlations that make electrons heavier are left out."], "structure": {"cell": {"a": 5.821, "b": 3.868, "c": 7.742, "beta": 108.39}, "sites": [["Hf", "2e", 0.166, 0.25, 0.4097], ["Hf", "2e", 0.777, 0.25, 0.9444], ["Cu", "2e", 0.1156, 0.25, 0.7808], ["Bi", "2e", 0.5972, 0.25, 0.282]], "relaxed_in": "r²SCAN", "starting_structure": "a calculated one from the Alexandria database"}, "values": {"plasma_frequency_eV": 3.35, "rms_fermi_velocity_1e5_m_per_s": 3.88, "resistivity_times_mean_free_path_1e-16_ohm_m2": 17.6, "lowest_plasma_frequency_eV": 1.81, "highest_plasma_frequency_eV": 4.51, "resistivity_times_mean_free_path_along_best_axis_1e-16_ohm_m2": 9.7, "resistivity_times_mean_free_path_along_worst_axis_1e-16_ohm_m2": 53.1}, "ground_state": {"method": "r²SCAN", "program": "dft", "energy_above_hull_meV_per_atom": 74, "magnetic_order": "none"}, "notes_on_the_results": {"notes": ["The plasma frequency is 4.51 eV along b, 3.17 at 12° from a and 1.81 at 12° from the normal to the ab plane, with a root mean square of 3.35. On their own k-mesh, these sums have 0.59 states per eV and atom at the Fermi level.", "The resistivity times λ is 9.70 × 10⁻¹⁶ Ω m² along b, 20.8 at 11° from a and 53.1 at 11° from the normal to the ab plane, with a harmonic mean of 17.6."]}, "run_times": {"this_property": ["r²SCAN single point with band energies, 3 runs (8 atoms, 270 k-points): from 16 s (bands at 126 k-points) to 32 s (bands at 320 k-points) on 16 vCPUs (Intel Xeon), summing to 73 s.", "BoltzTraP2, band interpolation and Boltzmann transport, 2 runs (8 atoms, 5 bands): 3 s (126 irreducible k-points) and 3 s (355 irreducible k-points) on 4 vCPUs (AMD EPYC).", "Together these used 20 vCPU-minutes."]}}